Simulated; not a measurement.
{"step": "Si–H → H in one of that atom's back bonds", "site": "a dangling bond on Si, backed by two Si and one O", "place": "0.7 Å into the Si₀.₇₅Ge₀.₂₅ from interface 2, strained Si₀.₇₅Ge₀.₂₅(001) under SiO₂", "stack": "SiO₂ on strained Si₀.₇₅Ge₀.₂₅(001)", "series": ["H that leaves one passivated site, to end in a back bond (at H111, a dangling bond on Si, backed by two Si and one O) in a stack of SiO₂ on strained Si₀.₇₅Ge₀.₂₅(001), by the charge", "the step X–H → H in one of that atom's back bonds (X is the site's own atom), at the dangling bonds in a stack of SiO₂ on strained Si₀.₇₅Ge₀.₂₅(001)", "X–H → H in one of that atom's back bonds (X is the site's own atom), at the dangling bond that H111 leaves in a stack of SiO₂ on Si(001) (model 3), and in stacks of the same bonding, by the channel's share of Ge"], "model": "The clean cell has 208 atoms and is 10.9 × 10.9 Å in the plane. It repeats 18 Å of Si₀.₇₅Ge₀.₂₅ and 12 Å of amorphous SiO₂, with no vacuum. In the plane the Si₀.₇₅Ge₀.₂₅ has r²SCAN's lattice constant of Si (a = 5.444 Å). The alloy is ordered, but its atoms that bond to the film's anions are all Si, and so are those that bear H. Its band edges are those of a 16-atom cell of another order, which in r²SCAN lay within 0.06 eV (about 10% of the gap) of the mean of six random 64-atom ones. The film is one small, fully bonded network of about 2.2 g/cm³, which stands in for the glass. The channel's atoms with one, two and three bonds to O number 2, 5 and 2 at interface 1, and 2, 5 and 0 at interface 2. The cell has the bonds of a model of SiO₂ on Si(001). That is one of 48 networks that were annealed by switching bonds under a model of springs, with six H atoms on chosen sorts of site. The learned potential PET-MAD relaxed the lowest, and r²SCAN chose among eight for a low energy, a clean gap, a small field in the channel and a usual density. The cell was aged until 47 anneals and pushes with PET-MAD proposed nothing that r²SCAN put 0.01 eV lower. r²SCAN then relaxed its atoms and its period. A real interface has many local structures, and this is only one. The disorder of so small a cell leaves a built-in field of about 0.5 V/nm in the film, in HSE06, which shifts its levels with depth. The alloy's order has two planes of pure Si and two of half Ge in turn, which a trend with depth will follow. The three planes beside interface 2 have no Ge.", "method": "Plane-wave PAW DFT in our DFT code, with waves that fade out about a cutoff of 510 eV and end at 561, the one k-point (¼, ¼, ¼) and 0.01 eV of Gaussian smearing. A model of springs sketched routes for this step, with its possible partners and the sides from which they meet. A learned potential followed those, and proposed 2 routes. The meta-GGA r²SCAN took a single point at each one's top, and relaxed the ends of each, with all atoms free in a fixed lattice. It ran a climbing-image nudged elastic band of five inner images on 2 of them, and the one with about the lowest top is given, with a preference for the named bonds and for low ends. The screened hybrid HSE06 then relaxed that route's ends and band again. The values in the double range-separated hybrid HISS are single points on HSE06's structures. The values in the GGA RPBE are single points on r²SCAN's structures. The periodic images of each stage's fitted dipole are removed by this study's own model of layered dielectrics. Every functional's start, top and end were solved with a search for lower electronic states. This is one step at one site of one model, and another mechanism can be lower. The energies have no vibrations, tunnelling or temperature.", "known_errors": "Against 10 measured activation energies of H₂'s reaction with dangling bonds and of the H's loss, with zero-point terms, HSE06 was 0.35 eV off on average (16% of their size). That missed our marks, but beat predicting no change between like cases. The others' mean misses were: HISS 0.36 eV (17%), r²SCAN 0.39 eV (18%). At the Si and Ge of a channel, its barriers counted from H₂ in the gas were on average 0.33 eV too low (21%), and its energies to free an H atom 0.48 eV too high (18%). Some of the measured barriers count from H₂ dissolved in the oxide, which could move that first error by 0.1 eV (6%) either way. Those are all in Si, SiGe, SiC or SiO₂, and no other material's, passivant's or step's energy was checked. In 162 cases drawn at random, a wider search from another seed found a top over 0.1 eV lower in r²SCAN for 11, by up to 1.05 eV (65% of its barrier). In 124 cases, VASP's r²SCAN barrier on the same structures differed by 0.01 eV on average (0.9%).", "notes": ["In r²SCAN the end lies under 0.03 eV below the top, and so is hardly a minimum."], "conventions": "The reaction energy is the end's less the start's. Each is this route's own local minimum, with the reactants or the products side by side, and their lowest form can lie well under it. Atoms keep their numbers in the clean stack, but for added ones and the site's own H, which follow those, and z runs across the layers. Each near atom is given in one periodic image, so a bond may cross the cell's edge. An IAO charge is an atom's charge in our DFT code's intrinsic atomic orbitals.", "bonds_in_HSE06": {"broken": ["Si1–Si9"], "formed": ["Si9–H209"]}, "barrier_eV": {"HSE06": 1.94, "HISS": 2.18, "r²SCAN": 1.85, "RPBE": 1.71}, "reverse_barrier_eV": {"HSE06": 0.03, "HISS": 0.07, "r²SCAN": 0.01, "RPBE": 0.0}, "reaction_energy_eV": {"HSE06": 1.91, "HISS": 2.11, "r²SCAN": 1.84, "RPBE": 1.71}, "agreement_of_the_functionals": {"spread_of_the_barrier": "0.47 eV, or 24% of HSE06's barrier", "all_give_the_reaction_energy_one_sign": true}, "paths": {"HSE06": {"distance_along_it_angstrom": [0.0, 0.31, 0.69, 1.1, 1.44, 1.83, 2.29], "uncorrected_energy_eV": [0.0, 0.02, 0.18, 0.85, 1.65, 1.94, 1.91], "lengths_angstrom": {"Si1–Si9": [2.33, 2.33, 2.32, 2.41, 2.64, 2.89, 3.12], "Si9–H209": [3.03, 2.96, 2.7, 2.31, 2.07, 1.8, 1.62]}}, "r²SCAN": {"distance_along_it_angstrom": [0.0, 0.34, 0.71, 1.13, 1.46, 1.87, 2.21], "uncorrected_energy_eV": [0.0, 0.02, 0.19, 0.88, 1.62, 1.85, 1.84], "lengths_angstrom": {"Si1–Si9": [2.33, 2.33, 2.32, 2.44, 2.67, 2.93, 3.09], "Si9–H209": [3.04, 2.97, 2.7, 2.32, 2.09, 1.8, 1.66]}}}, "hydrogen's_vibrations_in_r²SCAN": {"moving_atoms_with_all_others_held": ["H209"], "harmonic_modes_per_cm": {"start": [650, 779, 2310], "top": [417, 761, 1746], "end": [711, 804, 1562]}, "note": "The top's unstable mode needs atoms that are held here, so it isn't among these, and the top's zero-point term keeps a mode too many.", "zero_point_energy_to_add_eV": {"barrier": {"H": -0.051, "D": -0.036}, "reverse_barrier": {"H": -0.009, "D": -0.007}, "reaction_energy": {"H": -0.041, "D": -0.029}}}, "rates": {"about": "Estimates as (kT/h) exp(−barrier/kT), with any zero-point term above, and with no entropy or tunnelling. They are for atoms that already lie as at that end, so the supply of a reactant isn't in them. A barrier under 0.15 eV has none, nor has a path with no top between its ends, or an end that is held or that lies over a dip. The isotope ratio is from the harmonic partition functions of the modes above. An error of 0.1 eV is a factor of 18 at 125 °C, and of 6 at 400 °C.", "forward at 125 °C": {"log10_per_second": {"HSE06": -11.0, "HISS": -14.0, "r²SCAN": -9.9, "RPBE": -8.1}, "spread_in_decades": 5.9, "rate_over_that_with_D_for_every_moving_H": 1.4}, "forward at 400 °C": {"log10_per_second": {"HSE06": -1.0, "HISS": -2.8, "r²SCAN": -0.3, "RPBE": 0.7}, "spread_in_decades": 3.5, "rate_over_that_with_D_for_every_moving_H": 1.2}}, "electrons_in_HSE06": {"gap of Si₀.₇₅Ge₀.₂₅, eV": 0.91, "start": {"iao_charges": {"H209": -0.11, "Si1": 0.69, "Si9": -0.16}}, "top": {"iao_charges": {"H209": -0.07, "Si1": 0.51, "Si9": -0.01}, "localised orbitals over the valence edge of Si₀.₇₅Ge₀.₂₅": [{"eV": -0.38, "spin": "both", "filling": 1.0, "largest_shares": {"Si1": 0.14, "Si9": 0.07, "H209": 0.05, "Si10": 0.04}}]}, "end": {"iao_charges": {"H209": -0.11, "Si1": 0.51, "Si9": 0.06}, "localised orbitals over the valence edge of Si₀.₇₅Ge₀.₂₅": [{"eV": -0.41, "spin": "both", "filling": 1.0, "largest_shares": {"Si1": 0.25, "Si10": 0.1, "H209": 0.05, "O154": 0.05}}]}}, "ends_in_HSE06": {"start": [{"atom": "H209", "bonds_angstrom": {"Si1": 1.462}}, {"atom": "Si1", "bonds_angstrom": {"H209": 1.462, "O154": 1.638, "Si9": 2.332, "Si10": 2.345}, "bond_angles_degrees": [103.8, 106.2, 106.4, 108.1, 116.0, 116.7]}, {"atom": "Si9", "bonds_angstrom": {"Si22": 2.305, "Si6": 2.322, "Si1": 2.332, "Si17": 2.357}, "bond_angles_degrees": [104.6, 105.8, 109.3, 109.9, 111.1, 115.6]}], "end": [{"atom": "H209", "bonds_angstrom": {"Si9": 1.621, "Si1": 1.672}, "bond_angles_degrees": [142.9]}, {"atom": "Si1", "bonds_angstrom": {"O154": 1.654, "H209": 1.672, "Si10": 2.416}, "bond_angles_degrees": [100.5, 101.0, 102.0]}, {"atom": "Si9", "bonds_angstrom": {"H209": 1.621, "Si22": 2.318, "Si6": 2.326, "Si17": 2.334}, "bond_angles_degrees": [87.2, 104.1, 104.8, 114.3, 117.6, 124.9]}]}, "near_atoms_in_HSE06_angstrom": {"start": {"H209": [0.82, -0.24, -0.82], "Si1": [0.26, -1.2, 0.14], "Si9": [-0.97, 0.14, 1.6], "O156": [-1.54, 1.82, -0.96], "O154": [-0.59, -2.28, -0.74], "Si6": [-2.47, 1.31, 0.27], "O187": [2.85, 0.5, -0.98], "Si17": [0.48, 1.6, 2.74], "Si10": [1.8, -2.44, 1.4], "O184": [-3.59, 0.24, -0.31], "O178": [1.56, -0.01, -3.24], "O207": [0.06, 2.14, -3.0], "Si2": [3.39, 1.66, 0.06], "O189": [-2.11, -1.45, -2.74], "Si129": [-1.43, -2.75, -2.03], "Si22": [-2.3, -1.19, 2.94], "Si133": [3.01, 0.19, -2.56], "Si142": [0.47, 0.93, -3.98], "Si26": [1.85, 0.29, 4.13], "Si19": [0.45, -3.81, 2.77], "O202": [3.8, -1.19, -2.83], "O199": [-0.48, -3.57, -3.06], "Si4": [2.92, -4.04, 0.07], "O161": [3.55, -3.33, -1.27], "Ge27": [-0.88, 2.94, 4.18], "Si30": [-3.6, 0.29, 4.2]}, "top, those over 0.1 Å from the start": {"H209": [0.0, 0.0, 0.0], "Si1": [0.66, -1.37, -0.37], "Si9": [-0.86, 0.14, 1.58], "O187": [2.7, 0.59, -0.96], "O202": [3.74, -1.17, -2.74], "O199": [-0.55, -3.61, -3.12]}, "end, those over 0.1 Å from the start": {"H209": [-0.16, -0.15, 0.27], "Si1": [0.68, -1.4, -0.48], "Si9": [-0.94, 0.24, 1.63], "O154": [-0.56, -2.44, -0.8], "O187": [2.7, 0.61, -0.98], "O202": [3.75, -1.17, -2.74], "O199": [-0.58, -3.66, -3.15]}}, "other_routes_in_r²SCAN": ["Its top lies 0.00 eV over the given one's."], "run_times": ["r²SCAN relaxation in our DFT code (208 atoms): 37 s on 16 vCPUs (AMD EPYC).", "r²SCAN single point with a search for lower states in our DFT code, 4 runs (208 atoms): 97 to 275 s each on 16 vCPUs (AMD EPYC, Intel Xeon 6975P-C).", "sketches of the reaction's routes from a model of springs: 3 s on 2 vCPUs (AMD EPYC).", "searches for saddles and their ends with a learned potential, and not DFT (208 atoms): 6 s on one shared H100.", "r²SCAN single point in our DFT code, 2 runs (208 atoms): 44 to 70 s each on 16 vCPUs (AMD EPYC 9755, Intel Xeon 6975P-C).", "r²SCAN relaxation of a reaction's end in our DFT code, 4 runs (208 atoms): 40 to 222 s each on 16 vCPUs (AMD EPYC, Intel Xeon).", "r²SCAN elastic band in our DFT code, 2 runs (208 atoms): 620 to 715 s each on 16 vCPUs (Intel Xeon).", "HSE06 relaxation in our DFT code (208 atoms): 221 s on 16 vCPUs (AMD EPYC).", "HSE06 single point with a search for lower states in our DFT code, 4 runs (208 atoms): 30 to 34 s each on one H100.", "HSE06 relaxation of a reaction's end in our DFT code, 2 runs (208 atoms): 172 to 199 s each on 16 vCPUs (AMD EPYC).", "HSE06 elastic band in our DFT code (208 atoms): 2,724 s on 32 vCPUs (AMD EPYC 9755).", "HISS single point with a search for lower states in our DFT code, 3 runs (208 atoms): 44 to 48 s each on one H100.", "HISS single point with a search for lower states in our DFT code (208 atoms): 58 s on one H200.", "RPBE single point with a search for lower states in our DFT code, 4 runs (208 atoms): 51 to 137 s each on 16 vCPUs (AMD EPYC, AMD EPYC 9755, Intel Xeon).", "r²SCAN displacements of hydrogen in our DFT code, 3 runs (208 atoms): 121 to 396 s each on 16 vCPUs (AMD EPYC, AMD EPYC 9755, Intel Xeon)."]}